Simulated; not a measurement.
{"formula": "KTlPb2Cl8", "space_group": "P2/m", "property": "refractive index and optical absorption", "method": {"name": "r²SCAN+rVV10 by independent particles, moved to HSE06's gap, without excitons, local fields, phonons or spin–orbit coupling", "program": "dft", "known_error": "In our tests on 54 crystals with direct gaps over 1.2 eV, it missed the refractive index measured below the gap by 3% on average, while Abbe numbers were about a quarter too high, and absorption near the edge was often only half the measured."}, "notes": ["If p, d or f levels of Tl and Pb form a band edge, spin–orbit coupling mixes them, which can brighten a weak or forbidden transition, though not one that parity forbids, and can shrink the spread between polarisations.", "The onsets share the error of HSE06's gap. In our tests on 150 semiconductors to which it gave 1 to 4 eV, HSE06 missed the measured gap by 0.3 eV on average, and was up to about 1 eV too narrow in ionic ones.", "If this is a halide perovskite, its gap with the coupling is far too narrow: in our tests by 0.5 eV with germanium, and in static cubic cells by 1.1 to 2.1 with tin and 1.5 with lead.", "Coordinates of k are in the reciprocal axes of the conventional cell.", "The remaining notes are on the crystal's structure and ground state.", "The gap of a halide in r²SCAN+rVV10 is typically 25 to 35% too narrow, by our tests."], "caution": "Some of these results are doubtful; see the notes after them.", "values": {"refractive_index_at_long_wavelengths": 1.97, "electronic_permittivity": 3.87, "refractive_index_at_589_nm": 2.09, "refractive_index_at_589_nm_by_polarisation": {"at 42° from a": 2.03, "along b": 2.07, "at 43° from c": 2.18}, "birefringence_at_long_wavelengths": 0.076, "birefringence_at_589_nm": 0.148, "abbe_number": null, "onset_of_direct_absorption_at_1_per_μm_eV": 2.5, "onset_above_band_gap_eV": 0.2, "onset_of_direct_absorption_at_10_per_μm_eV": 2.88, "direct_absorption_at_589_nm_per_μm": 0, "efficiency_of_an_ideal_solar_cell_0.5_μm_thick_by_direct_absorption_percent": 11.5}, "structure": {"cell": {"a": 6.42, "b": 8.657, "c": 6.604, "beta": 90.6}, "sites": [["K", "1a", 0, 0, 0], ["Tl", "1b", 0, 0.5, 0], ["Pb", "2l", 0.5, 0.2524, 0.5], ["Cl", "2m", 0.2606, 0, 0.6252], ["Cl", "2n", 0.2224, 0.5, 0.6655], ["Cl", "4o", 0.2449, 0.2849, 0.1389]], "relaxed_in": "r²SCAN+rVV10", "starting_structure": "a calculated one from the Alexandria database"}, "ground_state": {"method": "r²SCAN+rVV10", "program": "dft", "energy_above_hull_meV_per_atom": 65, "magnetic_order": "none"}, "notes_on_the_results": {"notes": ["Every transition is moved up by 0.61 eV, which makes the least direct gap 2.46 eV, as in HSE06. The band gap in HSE06 is 2.30 eV, and without phonons nothing is absorbed between the two.", "The transition across r²SCAN+rVV10's least direct gap, at the zone-boundary point k = (0.5, 0, 0), is forbidden or nearly so: its Kane energy 2|p|²/m is under 0.01 eV. The first transition at that point whose mean Kane energy is 1 eV or more lies 2.68 eV higher.", "Some polarisation reaches 1 per μm at 2.49 eV, and at 2.58 eV all of them do, a spread of 0.09 eV. The first polarisation lies at 40° from a and the last at 43° from a, 83° apart.", "Up to 9 eV, the mean ε₂, smoothed by 0.1 eV, has peaks of 1.4 at 2.9 eV, 1.5 at 4.0 eV and 7.1 at 6.7 eV.", "The mean index rises by 0.2575 from 656 to 486 nm, for an Abbe number of 4.2, which doesn't count, since the crystal absorbs at or near those wavelengths.", "Sunlight (AM1.5G) offers 8.9 mA/cm² above the band gap of 2.30 eV, of which a film 500 nm thick on a mirror, with no reflection at its front, absorbs 6.3 by direct transitions. With only the radiative loss of a perfect absorber with that gap, a film's efficiency would be 11.5%.", "Spin–orbit coupling, which is left out, narrows the least direct gap by 0.06 eV, and may move the onsets by as much."]}, "run_times": {"this_property": ["HSE06 single point with band energies (12 atoms, 36 k-points, bands at 7 k-points): 12 s on 16 vCPUs (AMD EPYC).", "r²SCAN+rVV10 single point with independent-particle optics (12 atoms, 54 k-points, 118 bands, k·p interpolation between the k-points): 96 s on 4 vCPUs (Intel Xeon).", "r²SCAN+rVV10 single point with independent-particle optics (12 atoms, 54 k-points, 1 k-point for the optics, 24 empty bands): 45 s on 4 vCPUs (Intel Xeon).", "Together these used 13 vCPU-minutes."]}}